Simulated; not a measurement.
{"formula": "Cs2PaTeI5", "space_group": "I4mm", "property": "refractive index and optical absorption", "method": {"name": "r²SCAN with spin–orbit coupling, by independent particles, with the shift that would give HSE06's gap without the coupling, and without excitons, local fields or phonons", "program": "dft", "known_error": "In our tests it missed 15 measured gaps of compounds of Tl, Pb or Bi by 0.4 eV on average, mostly too low, and eight refractive indices were 4% too high."}, "notes": ["Each transition is smeared by 0.1 eV, which limits how well an onset is placed.", "The remaining notes are on the crystal's structure and ground state.", "Few compounds of Pa have been made, so a missing competing phase is likelier than usual.", "Where empty 5f levels set the gap, that in r²SCAN+rVV10 can be far narrower than a hybrid functional's, and we haven't tested it against measurement.", "With spin–orbit coupling a gap in r²SCAN+rVV10 is usually too narrow, so it needn't be nearer the real one than the gap without."], "caution": "Some of these results are doubtful; see the notes after them.", "values": {"refractive_index_at_long_wavelengths": 2.12, "electronic_permittivity": 4.5, "refractive_index_at_589_nm": 2.36, "refractive_index_at_589_nm_by_polarisation": {"across c": 2.31, "along c": 2.46}, "birefringence_at_long_wavelengths": 0.129, "birefringence_at_589_nm": 0.155, "abbe_number": null, "onset_of_direct_absorption_at_1_per_μm_eV": 1.96, "onset_above_band_gap_eV": 0.23, "onset_of_direct_absorption_at_10_per_μm_eV": 2.99, "direct_absorption_at_589_nm_per_μm": 2.2, "efficiency_of_an_ideal_solar_cell_0.5_μm_thick_by_direct_absorption_percent": 20.8}, "structure": {"cell": {"a": 8.269, "c": 11.866}, "sites": [["Cs", "4b", 0, 0.5, 0], ["Pa", "2a", 0, 0, 0.2381], ["Te", "2a", 0, 0, 0.002], ["I", "2a", 0, 0, 0.4944], ["I", "8c", 0.2551, 0.2551, 0.251]], "relaxed_in": "r²SCAN+rVV10", "starting_structure": "a calculated one from the Alexandria database"}, "ground_state": {"method": "r²SCAN+rVV10", "program": "dft", "energy_above_hull_meV_per_atom": 48, "magnetic_order": "none"}, "notes_on_the_results": {"notes": ["Every transition is moved up by 0.95 eV, which without the coupling would make the least direct gap 2.10 eV, as in HSE06. The coupling narrows r²SCAN's least direct gap by 0.27 eV, to 0.88 eV, which the shift makes 1.83 eV. It narrows r²SCAN's band gap by 0.30 eV, and the same change turns the 2.03 eV in HSE06 into 1.73 eV.", "The absorption at 589 nm is rough: near that height above the edge, a sum on this k-mesh without the coupling can give over three times the converged absorption. The absorption that is given below without the coupling is the converged one.", "Some polarisation reaches 1 per μm at 1.87 eV, and at 2.06 eV all of them do, a spread of 0.19 eV. By axis, it is first reached at 2.06 eV across c and 1.87 eV along c.", "Up to 9 eV, the mean ε₂, smoothed by 0.1 eV, has peaks of 2.1 at 3.2 eV, 3.1 at 4.4 eV and 5.3 at 8.7 eV.", "Light of 589 nm lies above the direct gap, so the index there is the real part of a complex one, which we haven't tested and which can change fast with the wavelength. The mean index rises by 0.0982 from 656 to 486 nm, for an Abbe number of 13.9, which doesn't count, since the crystal absorbs at or near those wavelengths.", "Sunlight (AM1.5G) offers 21.7 mA/cm² above the band gap of 1.73 eV, of which a film 500 nm thick on a mirror, with no reflection at its front, absorbs 15.9 by direct transitions. With only the radiative loss of a perfect absorber with that gap, a film's efficiency would be 20.8%. That is as uncertain as the absorption near the edge.", "Without the coupling, by the same functional and shift, absorption would reach 1 per μm at 2.26 eV, which is 0.23 eV above its band gap of 2.03 eV; at 589 nm the absorption would be 0.01 per μm and the index 2.35; a film's efficiency would be 15.7%.", "The shift exceeds the unshifted direct gap with the coupling, so the strength of the absorption near the edge is uncertain. r²SCAN misplaces the f levels of Pa, so the transitions from or to them are unreliable."]}, "run_times": {"this_property": ["r²SCAN single point, 2 runs (9 atoms): 29 s (3×3×3 k-mesh) and 54 s (5×5×5 k-mesh) on 4 vCPUs (Intel Xeon).", "r²SCAN single point with band energies, 2 runs (9 atoms, 3×3×3 k-mesh): 24 s (bands at 3 k-points) and 67 s (bands at 37 k-points) on 4 vCPUs (Intel Xeon).", "HSE06 single point with band energies (9 atoms, 75 k-points, bands at 4 k-points): 5.7 min on 16 vCPUs (Intel Xeon).", "r²SCAN+SOC single point with band energies (9 atoms, 3×3×3 k-mesh, with a search for the band edges over many further k-points): 18 s on 16 vCPUs (Intel Xeon).", "r²SCAN+SOC single point with independent-particle optics (9 atoms, 5×5×5 k-mesh, 15×15×15 k-mesh for the optics, 158 empty bands): 77 min on 32 vCPUs (Intel Xeon).", "r²SCAN single point with independent-particle optics (9 atoms, 5×5×5 k-mesh, 15×15×15 k-mesh for the optics, 145 bands): 2.4 min on 16 vCPUs (Intel Xeon).", "r²SCAN single point with independent-particle optics (9 atoms, 75 k-points, 145 bands, k·p interpolation between the k-points): 3.7 min on 4 vCPUs (Intel Xeon).", "Together these used 44 vCPU-hours."]}}